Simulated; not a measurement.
{"formula": "ZrRuZn2", "space_group": "Pmmn", "property": "optical response and colour of a metal", "method": {"name": "r²SCAN", "program": "dft", "known_error": "In our tests on 21 metals, its reflectance near 633 nm missed the measured one by 4 percentage points in the median, but by 19 to 28 in copper, TiN and AuAl₂, and in an earlier test by 38 in VN."}, "notes": ["The spectrum is that of independent particles, without local fields or spin–orbit coupling. The free electrons' damping isn't calculated, but taken as 0.1 eV. The transitions between bands are smeared by 0.1 eV, and their lifetimes, which would smooth peaks and dips, are left out.", "A reflectance is a flat surface's at normal incidence, and the colour is that of its mirror reflection in daylight. They and ε are means over polarisations. The film is free-standing and has that mean ε, and the sunlight is AM1.5G. The sphere is far smaller than the wavelength, and a value for a range is a mean over photon energy. The dip is the lowest clear local minimum from 390 to 750 nm, and its place is only rough.", "The lowest plasmon is taken as the first energy at which ε₁ rises through zero with an ε₂ under 2, or under 5 if that zero is sharp. The strongest peak of energy loss can lie far higher. Over 8 eV ε₁ often grazes zero, so the plasmon can be many eV wide, and another zero could have counted. Its energy hasn't been tested against measurement."], "structure": {"origin_choice": 2, "cell": {"a": 4.576, "b": 5.487, "c": 4.96}, "sites": [["Zr", "2a", 0.25, 0.25, 0.1325], ["Ru", "2b", 0.25, 0.75, 0.1755], ["Zn", "4e", 0.25, 0.505, 0.6466]], "relaxed_in": "r²SCAN", "starting_structure": "a calculated one from the Alexandria database"}, "values": {"unscreened_plasma_energy_of_free_electrons_eV": 4.07, "least_unscreened_plasma_energy_over_polarisations_eV": 3.64, "polarisation_of_plasmon_and_onset": "along b", "lowest_plasmon_eV": 15.23, "interband_onset_eV": null, "reflectance_percent": {"450 nm": 53, "550 nm": 55, "633 nm": 56, "650 nm": 56}, "permittivity_at_633_nm": {"ε1": 4.1, "ε2": 27}, "dip_in_reflectance": {"wavelength_nm": 480, "reflectance_percent": 52}, "interband_ε2": {"0.5 eV": 46, "0.75 eV": 33, "1 eV": 19, "1.25 eV": 19, "1.5 eV": 21, "2 eV": 26, "3 eV": 21, "5 eV": 9.1}, "colour_CIELAB": {"L*": 79, "a*": 1, "b*": 1, "C*": 2}, "sunlight_absorbed_by_an_opaque_piece_percent": 44, "daylight_through_a_10_nm_film_percent": 19, "width_of_hyperbolic_range_eV": 0.0, "absorption_of_a_small_sphere_in_water_um2_per_um3": {"400 to 700 nm": 11, "700 to 1350 nm": 5.2}, "mean_interband_ε2_from_800_to_2500_nm": 26}, "ground_state": {"method": "r²SCAN", "program": "dft", "energy_above_hull_meV_per_atom": 121, "magnetic_order": "none"}, "notes_on_the_results": {"notes": ["The free electrons' plasma energy is 4.07 eV (3.6 along a, 4.7 along b and 3.8 along c). The plasmon is given for light polarised along b, where the crystal conducts best. That polarisation's ε₁ first rises through zero at 1.07 eV, but with an ε₂ of 19 that is too damped to count as a plasmon. The lowest zero that is sharp, or has little loss, is the plasmon at 15.23 eV.", "Up to 8 eV, the mean ε₂ of the transitions between bands has a local peak of 29 at 1.8 eV. For light polarised along b, the ε₂ of the transitions between bands is already over 1 at 0.3 eV, the lowest energy that is looked at, so no onset is given. A clear window, in which it stays under 1 just above the plasmon, is looked for only where the plasmon lies under 5 eV.", "At 633 nm, by axis, ε is 9.9 + 19i along a, 5.5 + 32i along b and −3.2 + 31i along c. Depending on the polarisation, it reflects 48% along a, 59% along b and 62% along c, a contrast of 14 points.", "The absorption of a small sphere of it in water has no strong, clear peak between 0.5 and 5 eV, but rises to 58 μm² per μm³ by 5 eV. The sphere's plasmon needs ε₁ near −3.5 and a small ε₂.", "From 1.87 eV to 2.44 eV, ε₁ is negative for one polarisation and positive for another, and that is the widest of several such stretches. But to count as hyperbolic it has to be larger in size than ε₂ in both, and no such range is 0.05 eV wide. Within that stretch it comes nearest at 2.12 eV, where ε is 9.0 + 20i along a, 1.9 + 29i along b and −3.6 + 24i along c."]}, "run_times": {"this_property": ["r²SCAN single point with independent-particle optics (8 atoms, 490 k-points, 245-point k-mesh for the optics, 113 bands, k·p interpolation between the k-points): 2.0 min on 4 vCPUs (Intel Xeon)."]}}